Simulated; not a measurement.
{"formula": "FrBeCl3", "space_group": "C2/m", "property": "refractive index and optical absorption", "method": {"name": "r²SCAN+rVV10 by independent particles, moved to HSE06's gap, without excitons, local fields, phonons or spin–orbit coupling", "program": "dft", "known_error": "In our tests on 54 crystals with direct gaps over 1.2 eV, it missed the refractive index measured below the gap by 3% on average, while Abbe numbers were about a quarter too high, and absorption near the edge was often only half the measured."}, "notes": ["The onsets rest on HSE06's gap, which is too narrow in such halides, and leave out excitons, which lower a real edge and so take back part of that error. In our tests on five, that gap lay from 1.5 eV under the measured edge of absorption to 0.3 above it.", "The remaining notes are on the crystal's structure and ground state.", "Nearly all the compounds of Fr from which the hull is built are copies of like elements' compounds, so a missing competing phase is likelier than usual.", "The gap of a halide in r²SCAN+rVV10 is typically 25 to 35% too narrow, by our tests."], "caution": "Some of these results are doubtful; see the notes after them.", "structure": {"cell": {"a": 11.252, "b": 9.03, "c": 5.643, "beta": 89.04}, "sites": [["Fr", "4i", 0.1767, 0, 0.7074], ["Be", "4g", 0, 0.3466, 0], ["Cl", "4i", 0.3979, 0, 0.1917], ["Cl", "8j", 0.0994, 0.2252, 0.211]], "relaxed_in": "r²SCAN+rVV10", "starting_structure": "a guess, made by putting other elements into another crystal's structure, with its cell estimated from like compounds, by learned potentials and a fit to DFT's volumes"}, "values": {"refractive_index_at_long_wavelengths": 1.67, "electronic_permittivity": 2.79, "refractive_index_at_589_nm": 1.69, "refractive_index_at_589_nm_by_polarisation": {"at 45° from a": 1.68, "at 44° from c": 1.7, "along b": 1.7}, "birefringence_at_long_wavelengths": 0.018, "birefringence_at_589_nm": 0.019, "abbe_number": 55, "onset_of_direct_absorption_at_1_per_μm_eV": 7.16, "onset_above_band_gap_eV": 0.2, "onset_of_direct_absorption_at_10_per_μm_eV": 7.75, "direct_absorption_at_589_nm_per_μm": 0, "efficiency_of_an_ideal_solar_cell_0.5_μm_thick_by_direct_absorption_percent": 0.0}, "ground_state": {"method": "r²SCAN+rVV10", "program": "dft", "energy_above_hull_meV_per_atom": 0, "magnetic_order": "none"}, "notes_on_the_results": {"notes": ["Every transition is moved up by 0.71 eV, which makes the least direct gap 7.06 eV, as in HSE06. The band gap in HSE06 is 6.97 eV, and without phonons nothing is absorbed between the two.", "The transition across r²SCAN+rVV10's least direct gap, at Γ, is allowed: its Kane energy 2|p|²/m is 2.13 eV, as a mean over polarisations. That is summed over the 2 transitions within about 0.03 eV of the lowest. Another strong transition lies only 0.12 eV higher, and isn't counted.", "Some polarisation reaches 1 per μm at 7.10 eV, and at 7.20 eV all of them do, a spread of 0.10 eV. The first polarisation lies at 19° from c and the last along b, 90° apart.", "Up to 14 eV, the mean ε₂, smoothed by 0.1 eV, has peaks of 4.9 at 10.7 eV and 4.6 at 12.8 eV.", "Spin–orbit coupling, which is left out, narrows the least direct gap by 0.06 eV, and may move the onsets by as much."]}, "run_times": {"this_property": ["HSE06 single point with band energies (10 atoms, 16 k-points, bands at 1 k-point): 16 s on 16 vCPUs (Intel Xeon).", "r²SCAN+rVV10 single point with independent-particle optics, 2 runs (10 atoms, 54 k-points): 61 s (1 k-point for the optics, 32 empty bands) and 8.0 min (56 empty bands, k·p interpolation between the k-points) on 4 vCPUs (Intel Xeon).", "Together these used 40 vCPU-minutes."]}}